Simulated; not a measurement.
{"material": "amorphous SiO₂/largely crystalline HfO₂ with an oxide layer of 75% Ge and 25% Ce", "family": "dipole layers between amorphous silica and largely crystalline hafnia", "design": {"dopant": "Ge", "codopant": "Ce", "share": 25}, "added_cations_1e14_per_cm2": {"Ce": 1.81, "Ge": 5.44}, "method": "Learned potentials made this structure. NEP89 quenched the two films, and PET-MAD relaxed them, and then, with every mass set to 25 u, melted the middle of the stack at 5000 K, held it at 3200 K for 4.5 ps, cooled it to 1400 K in 9 ps and then to 100 K, and relaxed it. r²SCAN at 500 eV (PAW, Γ point, dipole correction) then relaxed it for up to 12 steps, towards 0.12 eV/Å. Atoms tagged 0 stayed where the potentials put them, and those tagged 2 moved as one body. The undoped stacks' and crystalline oxides' values were calculated beforehand in the DFT code, with the same PAW files. A threshold shift is the vacuum step of a blank, which is the same stack with a layer of HfO₂, less this stack's.", "check_against_measurements": "This method missed its check: for six elements, differences between mean shifts were 0.32 V off, where 0.25 was allowed and predicting no change gives 0.44. That supports a large change's direction, and not its size. The other quantities are unchecked. No measured shift was compared for Ce. No measured shift was compared for Ge.", "limits": "There is no silicon channel, gate metal or fixed charge, and the layer was put at the interface by hand. The potentials have no explicit long-range electrostatics. PET-MAD's energies favour large dipoles more than r²SCAN's do, so it probably exaggerates differences between layers. The slab's free faces can set its gap. The melt's height is fixed by an assumed volume for each oxide, which the added thickness mostly repeats.", "note": "This is one small glass. Its step scatters from glass to glass by 0.6 to 1.2 V, depending on the layer, so only the mean of many is a prediction. A state's shares are as the DFT code divides it among the atoms, and another division would give other shares.", "zero_of_the_shifts": "The blank only adds HfO₂ to HfO₂, which should shift nothing, yet its vacuum step lies 0.26 ± 0.05 V from that of the stack with no layer, for an unknown cause. So the zero of these shifts is unsure by about that much, and those from the blank were mostly more negative than the measured ones.", "threshold_shift_of_all_cells_V": {"mean": -0.281, "standard_error": 0.07, "cells": 121, "mean_from_the_stack_with_no_layer": -0.006}, "r2SCAN": {"vacuum_step_hafnia_less_silica_eV": -1.861, "slab_gap_eV": 1.347, "highest_filled_state_shares": {"O": 0.95, "Si": 0.0, "Hf": 0.04, "Ge": 0.0, "Ce": 0.0}, "lowest_empty_state_shares": {"O": 0.04, "Si": 0.0, "Hf": 0.0, "Ge": 0.0, "Ce": 0.96}, "threshold_shift_V": 0.269, "largest_force_left_eV_per_angstrom": 0.526, "dopants": {"Ce": {"effective_coordination_number": 4.61, "oxygen_bond_angstrom": 2.21, "share_of_its_oxygens_on_Si": 0.3, "share_of_its_oxygens_on_Hf": 0.6}, "Ge": {"effective_coordination_number": 4.07, "oxygen_bond_angstrom": 1.772, "share_of_its_oxygens_on_Si": 0.26, "share_of_its_oxygens_on_Hf": 0.65}}, "Si_O_Si_bridges": 41, "oxygens_on_one_Si": 14, "O_O_bonds": 0}, "structure_from_the_learned_potentials": {"cell_angstrom": [10.5, 10.5, 29.0], "elements": "O O O Si O Si O Si O O O Si Si O Si O Si O O Si O O O Si Si O O O Si Si O Si O Si O Si O Si O Si O O Si O Si O O O O Si O O O O O O O O O O Si O Si O Si O O O O O Si O O O O O Hf O Hf Hf Hf Hf O O O O Hf O O Hf O O Hf O O Hf O O Hf O O O Hf O O O O Hf O Hf Hf O O O Hf O Hf O Hf O Hf O O Hf O O O O O O O O O O Hf Hf O Hf O Hf O O Hf O Ge Ge O O O O O O O O O Ce Ge Ge O Ge O O Ge Ce O O O O", "tags": "000101100101110000010110110111000110101010011011010010101100001101010001111121112211212122222212221121112121221222111212111222212112112122122112111111111111111111111111", "positions_angstrom": [[5.747, 2.725, 7.57], [1.735, 3.892, 5.601], [0.318, 4.396, 7.748], [6.537, 2.81, 8.984], [6.294, 5.914, 7.43], [1.577, 6.688, 16.252], [1.342, 4.003, 10.17], [0.259, 4.372, 6.12], [9.318, 0.576, 5.34], [4.757, 8.033, 13.77], [5.131, 6.697, 5.334], [9.899, 7.33, 10.786], [0.699, 5.111, 9.176], [0.938, 1.174, 14.781], [8.843, 1.992, 6.0], [10.344, 5.91, 5.717], [7.461, 5.685, 8.532], [9.013, 8.357, 5.979], [1.593, 8.544, 7.704], [6.937, 7.925, 10.379], [6.5, 4.325, 5.379], [5.926, 8.903, 9.51], [2.165, 9.525, 13.558], [5.953, 2.95, 5.981], [1.815, 7.884, 9.176], [10.097, 7.017, 12.386], [3.918, 0.04, 8.566], [9.98, 5.864, 10.017], [6.275, 7.708, 13.408], [4.402, 8.981, 8.895], [9.634, 3.344, 5.51], [9.035, 6.769, 6.181], [1.346, 0.962, 8.372], [1.465, 3.628, 11.751], [2.673, 3.157, 15.209], [6.416, 5.857, 5.801], [0.615, 8.23, 10.203], [2.049, 9.017, 6.221], [7.187, 1.33, 9.352], [10.226, 0.905, 8.403], [6.926, 6.411, 9.836], [4.352, 7.884, 7.673], [3.193, 3.701, 6.329], [1.806, 6.276, 8.929], [0.152, 5.896, 13.427], [0.735, 9.336, 5.364], [3.204, 8.407, 9.847], [0.714, 6.444, 14.87], [9.304, 1.963, 7.569], [9.831, 1.369, 11.562], [8.743, 6.346, 7.754], [9.842, 10.011, 7.676], [1.319, 4.979, 12.695], [4.4, 3.028, 5.416], [8.551, 8.215, 10.481], [3.531, 5.275, 6.81], [2.163, 5.179, 16.718], [2.787, 2.83, 12.177], [7.236, 1.981, 5.665], [2.794, 10.474, 6.328], [9.833, 9.723, 6.076], [7.792, 6.409, 5.226], [0.768, 10.265, 13.789], [0.02, 0.175, 12.407], [3.943, 6.858, 6.436], [9.931, 1.078, 9.982], [7.516, 4.09, 8.849], [6.785, 6.248, 13.881], [2.828, 7.73, 5.623], [3.059, 2.506, 7.451], [2.815, 0.906, 7.681], [8.264, 1.582, 11.956], [3.783, 8.305, 18.382], [5.093, 2.796, 16.051], [5.696, 5.811, 19.195], [1.81, 10.061, 16.545], [0.311, 5.578, 23.344], [3.827, 0.532, 17.892], [10.092, 0.097, 16.379], [1.427, 4.169, 18.46], [2.062, 8.242, 22.239], [7.31, 5.579, 23.344], [6.624, 0.867, 14.827], [10.119, 4.306, 16.978], [7.311, 6.831, 21.76], [5.411, 9.277, 16.225], [9.06, 8.242, 22.242], [5.464, 2.918, 20.102], [7.308, 4.107, 21.956], [5.557, 2.991, 22.246], [0.309, 9.357, 21.956], [9.059, 4.431, 23.771], [7.312, 0.326, 23.35], [7.308, 1.58, 21.768], [7.137, 8.614, 18.333], [0.31, 0.325, 23.35], [5.565, 9.679, 23.771], [2.06, 4.429, 23.773], [3.815, 1.67, 19.606], [1.913, 2.785, 20.051], [7.313, 9.36, 21.952], [7.522, 4.231, 15.773], [7.265, 7.079, 19.468], [0.936, 2.053, 17.684], [5.555, 1.623, 23.722], [3.306, 3.13, 17.819], [2.058, 6.871, 23.711], [1.959, 9.211, 18.37], [5.56, 6.874, 23.713], [3.809, 5.578, 23.342], [7.08, 1.847, 19.589], [3.807, 4.105, 21.953], [9.058, 9.677, 23.774], [9.062, 1.621, 23.722], [6.979, 2.141, 16.295], [9.573, 4.769, 13.881], [3.591, 9.054, 14.899], [2.057, 1.619, 23.724], [2.708, 1.413, 16.425], [5.557, 4.433, 23.768], [5.471, 9.576, 18.395], [0.928, 7.425, 17.577], [5.802, 3.686, 13.585], [2.058, 2.988, 22.248], [0.31, 6.83, 21.758], [3.81, 6.831, 21.758], [2.062, 9.676, 23.769], [2.179, 0.192, 19.814], [9.062, 6.872, 23.716], [9.224, 7.772, 20.093], [1.718, 7.893, 20.051], [0.31, 1.578, 21.766], [0.012, 5.257, 19.424], [7.575, 3.258, 18.108], [9.058, 2.99, 22.247], [4.056, 6.696, 19.643], [3.807, 1.579, 21.766], [5.563, 8.242, 22.239], [9.097, 2.176, 20.027], [3.812, 0.326, 23.349], [3.815, 9.358, 21.955], [5.46, 0.421, 19.923], [0.41, 1.275, 19.593], [0.31, 4.105, 21.956], [6.731, 1.522, 11.086], [6.933, 9.733, 15.423], [3.775, 0.626, 14.925], [7.322, 8.736, 14.071], [10.283, 9.457, 14.762], [6.696, 0.896, 17.834], [2.704, 5.337, 19.354], [0.126, 2.714, 12.089], [6.334, 7.883, 11.83], [5.829, 2.987, 10.463], [8.321, 9.83, 16.437], [4.436, 2.085, 13.421], [3.779, 4.08, 16.314], [8.433, 4.602, 17.364], [4.812, 5.405, 15.772], [0.239, 6.89, 19.873], [2.843, 7.557, 15.857], [8.185, 6.153, 17.946], [6.187, 4.904, 14.753], [0.028, 3.27, 15.008], [5.544, 8.179, 20.198], [5.544, 0.776, 12.079], [10.478, 10.166, 18.44], [9.093, 1.887, 15.893]]}, "structure_after_r2SCAN": {"cell_angstrom": [10.5, 10.5, 29.0], "elements": "O O O Si O Si O Si O O O Si Si O Si O Si O O Si O O O Si Si O O O Si Si O Si O Si O Si O Si O Si O O Si O Si O O O O Si O O O O O O O O O O Si O Si O Si O O O O O Si O O O O O Hf O Hf Hf Hf Hf O O O O Hf O O Hf O O Hf O O Hf O O Hf O O O Hf O O O O Hf O Hf Hf O O O Hf O Hf O Hf O Hf O O Hf O O O O O O O O O O Hf Hf O Hf O Hf O O Hf O Ge Ge O O O O O O O O O Ce Ge Ge O Ge O O Ge Ce O O O O", "tags": "000101100101110000010110110111000110101010011011010010101100001101010001111121112211212122222212221121112121221222111212111222212112112122122112111111111111111111111111", "positions_angstrom": [[5.747, 2.725, 7.57], [1.735, 3.892, 5.601], [0.318, 4.396, 7.748], [6.496, 2.845, 8.979], [6.294, 5.914, 7.43], [0.96, 6.595, 16.179], [1.121, 3.97, 10.196], [0.259, 4.372, 6.12], [9.318, 0.576, 5.34], [4.23, 8.22, 13.445], [5.131, 6.697, 5.334], [9.784, 7.386, 10.706], [0.614, 5.123, 9.178], [0.176, 1.061, 14.722], [8.843, 1.992, 6.0], [10.344, 5.91, 5.717], [7.461, 5.685, 8.532], [9.013, 8.357, 5.979], [1.593, 8.544, 7.704], [6.863, 7.931, 10.387], [6.5, 4.325, 5.379], [5.859, 8.901, 9.532], [1.276, 9.222, 13.637], [5.953, 2.95, 5.981], [1.77, 7.88, 9.178], [9.844, 7.066, 12.309], [3.918, 0.04, 8.566], [9.885, 5.904, 9.974], [5.729, 7.642, 13.333], [4.359, 8.977, 8.893], [9.634, 3.344, 5.51], [9.035, 6.769, 6.181], [1.346, 0.962, 8.372], [1.142, 3.579, 11.766], [1.742, 3.048, 15.199], [6.416, 5.857, 5.801], [0.551, 8.248, 10.181], [2.049, 9.017, 6.221], [7.056, 1.337, 9.355], [10.226, 0.905, 8.403], [6.894, 6.412, 9.841], [4.352, 7.884, 7.673], [3.193, 3.701, 6.329], [1.756, 6.264, 8.978], [-0.302, 5.849, 13.31], [0.735, 9.336, 5.364], [3.158, 8.403, 9.844], [0.093, 6.294, 14.822], [9.304, 1.963, 7.569], [9.499, 1.338, 11.506], [8.743, 6.346, 7.754], [9.842, 10.011, 7.676], [0.915, 4.917, 12.7], [4.4, 3.028, 5.416], [8.461, 8.283, 10.385], [3.531, 5.275, 6.81], [1.497, 5.096, 16.72], [2.454, 2.777, 12.193], [7.236, 1.981, 5.665], [2.794, 10.474, 6.328], [9.833, 9.723, 6.076], [7.792, 6.409, 5.226], [-0.044, 10.107, 13.815], [-0.544, 0.048, 12.347], [3.943, 6.858, 6.436], [9.824, 1.081, 9.958], [7.516, 4.09, 8.849], [5.875, 6.051, 13.613], [2.828, 7.73, 5.623], [3.059, 2.506, 7.451], [2.815, 0.906, 7.681], [7.954, 1.657, 11.904], [2.866, 8.149, 18.314], [4.28, 2.622, 15.883], [4.761, 5.681, 19.123], [0.865, 9.94, 16.453], [-0.664, 5.463, 23.266], [2.767, 0.258, 17.873], [9.278, 0.167, 16.354], [0.577, 4.053, 18.358], [1.087, 8.128, 22.162], [6.334, 5.464, 23.266], [5.737, 0.676, 14.675], [9.326, 4.231, 16.822], [6.336, 6.716, 21.683], [4.534, 9.163, 16.171], [8.085, 8.127, 22.165], [4.503, 2.805, 20.026], [6.333, 3.992, 21.879], [4.582, 2.876, 22.168], [-0.666, 9.242, 21.879], [8.083, 4.316, 23.694], [6.336, 0.212, 23.272], [6.333, 1.466, 21.691], [6.194, 8.474, 18.177], [-0.665, 0.211, 23.273], [4.59, 9.564, 23.694], [1.085, 4.314, 23.696], [2.852, 1.508, 19.537], [0.95, 2.673, 19.947], [6.338, 9.245, 21.875], [6.725, 4.12, 15.678], [6.32, 6.954, 19.356], [-0.002, 1.877, 17.572], [4.58, 1.508, 23.645], [2.465, 2.92, 17.729], [1.083, 6.756, 23.634], [1.088, 9.158, 18.29], [4.585, 6.759, 23.636], [2.834, 5.464, 23.264], [6.099, 1.75, 19.509], [2.831, 3.991, 21.876], [8.083, 9.563, 23.697], [8.086, 1.506, 23.645], [6.206, 1.944, 16.196], [9.007, 4.765, 13.591], [2.912, 8.882, 14.708], [1.082, 1.504, 23.647], [1.843, 1.239, 16.282], [4.582, 4.318, 23.69], [4.512, 9.436, 18.354], [0.228, 7.36, 17.402], [5.28, 3.409, 13.515], [1.083, 2.874, 22.171], [-0.666, 6.715, 21.681], [2.835, 6.716, 21.681], [1.087, 9.562, 23.692], [1.215, 0.096, 19.821], [8.087, 6.757, 23.638], [8.262, 7.638, 20.01], [0.753, 7.797, 19.966], [-0.665, 1.464, 21.689], [-0.858, 5.17, 19.271], [6.804, 3.06, 17.957], [8.083, 2.876, 22.17], [3.122, 6.559, 19.573], [2.832, 1.465, 21.689], [4.588, 8.128, 22.162], [8.129, 2.039, 19.963], [2.837, 0.211, 23.272], [2.839, 9.244, 21.878], [4.496, 0.282, 19.891], [-0.542, 1.161, 19.532], [-0.665, 3.991, 21.879], [6.434, 1.534, 11.028], [6.089, 9.611, 15.469], [2.944, 0.442, 14.822], [6.704, 8.396, 14.417], [9.304, 9.487, 14.75], [5.514, 0.896, 17.772], [1.796, 5.175, 19.351], [-0.174, 2.632, 12.105], [6.311, 7.949, 11.876], [5.683, 3.052, 10.393], [7.332, 10.273, 16.513], [3.996, 1.772, 13.34], [2.969, 3.899, 16.222], [7.634, 4.458, 17.248], [3.99, 5.196, 15.571], [-0.707, 6.778, 19.825], [2.266, 7.379, 15.716], [7.282, 5.954, 17.92], [5.412, 4.74, 14.622], [-0.716, 3.239, 14.803], [4.614, 8.063, 20.111], [5.207, 0.697, 11.879], [9.563, 10.054, 18.373], [8.312, 1.944, 15.646]]}, "run_times": ["melt and quench of 2 cells with the learned potential PET-MAD, 64 runs (168 atoms): 2,099 to 6,248 s each on 4 vCPUs (AMD EPYC, Intel Xeon).", "r²SCAN relaxation, 127 runs (168 atoms): 336 to 10,335 s each on 16 vCPUs (AMD EPYC, Intel Xeon).", "HSE06 single point, 4 runs (168 atoms): 605 to 1,280 s each on 16 vCPUs (AMD EPYC, Intel Xeon)."]}